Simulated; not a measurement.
{"property": "core-level binding energies and their shifts (XPS)", "surface": "amorphous HfO₂ with 6.7 F per nm²", "species": "AsH3 (arsine), adsorbed whole. Its As is bonded to 1 Hf of the surface. Within the slab 1 Hf–F bond opened.", "structure_from": "r²SCAN+rVV10 in our DFT code relaxed it, after a search with a learned potential. It's the lowest structure found in which the adsorbate stays whole, and its reactions, which may lead lower, weren't searched for. In that functional it lies at -0.72 eV from the clean slab and the free adsorbate.", "series": ["Core levels after adsorption of the hydrides of Ge, As, Se and Br on amorphous HfO₂ with 6.7 F per nm², changing the element", "Core levels after adsorption of the hydrides of group 15 on amorphous HfO₂ with 6.7 F per nm², changing the element"], "slab": "The slab was cut from a glass that the learned potential PET-MAD-S 1.6 quenched from the melt, and that r²SCAN+rVV10 relaxed to zero stress. Its lower part is held, and carries three split water molecules. That potential placed the water, and annealed the slab, and r²SCAN+rVV10 then chose among several forms. The top's F atoms took the places of the hydroxyls from four split water molecules. Here its cell has 55 O, 28 Hf, 8 F, 9 H and As in all, on 1.19 nm², which makes 0.84 of the added species per nm². This is one patch of 1.2 nm² of one glass, whose sites differ from each other and from other patches'. The clean face is metastable, as a rearranged form of a slab of 97 atoms lies about 0.3 eV lower in r²SCAN+rVV10.", "definition": "A binding energy is the energy that takes one electron out of that atom's core shell, with the other electrons relaxed and the nuclei held, as in the main line of an X-ray photoelectron spectrum (XPS). It counts from the clean face's vacuum level, with the substrate's own lines held where they are on the clean face, as spectra are aligned in practice. A measured spectrum counts from the sample's Fermi level, and so lies several eV lower, so it's the distances between the lines here, the substrate's included, that compare with one. A shift is this line less the other, so that a positive one is a higher binding energy. Its initial-state part is the change in the depth of the shell's Kohn–Sham level without a hole, and its final-state part is the rest, which is negative where the hole is better screened. Satellites, multiplets and vibrations are left out.", "method": "Plane-wave PAW DFT in VASP 6.6.1, in r²SCAN, HSE06 and PBEsol, all on that one structure, with a cutoff of 450 eV, real-space projectors, Gaussian smearing of 0.05 eV, the Γ point, and the Coulomb kernel cut off across the vacuum. The PAW files are O, Hf_sv_GW, F, H and As_GW. Each energy is the difference of two self-consistent total energies, with and without the hole (ΔSCF). The hole is spherical and has no spin, and the rest of the core is frozen. The runs have no spin. The electron leaves the slab. Our own classical correction turns the thin slab, with a hole in every cell, into a thick solid with one hole. It treats the hole as a charge in a layered dielectric (after Komsa and Pasquarello, Phys. Rev. Lett. 110, 095505, 2013), whose permittivity is the slab's own answer to a field in r²SCAN. With a hole the bands' fillings are held, with few or no empty bands, so VASP's warnings of too few bands and of their order are expected. The energy is minimised until a step gains under 3 meV, or for at most 16 steps (twice, if those still gain over 30), in PBEsol from the ground state's orbitals, and then in each other functional from the last one's. That aims at the state which grows out of the ground state, though where the hole pulls an empty level down, electrons can drift into it. Charges are Bader's, from critic2, and count the hole's own. They're only a rough guide to a shift, since a hole makes its atom's basin swell, and the border between two atoms of one element moves easily. So a species' gain of Bader electrons overstates what the hole draws from the slab, most of all where its atom is bonded to the surface. A bond here is a distance within about 0.4 Å of the sum of two covalent radii.", "scale": "The calculation gives only differences, so each functional is made to match one measured line of each element, which no shift depends on: As 3d5/2 at 41.7 eV from the Fermi level in arsenic (as given by the X-Ray Data Booklet), with HSE06 made to match r²SCAN on AsH3 gas instead; Hf 4f7/2 at 14.2 eV from the Fermi level in hafnium (as given by the X-Ray Data Booklet), with HSE06 made to match r²SCAN on HfCl4 gas instead; F 1s at 694.31 eV in HF gas (as given by Beach, 1985); O 1s at 539.9 eV in H2O gas (as given by Ozaki et al., 2016). ", "known_errors": "Our lab check was on OH, water and small molecules on oxides, half of them on TiO₂. r²SCAN missed 14 measured shifts between two lines of one element in one sample by 0.30 eV on average, or 11% of their mean size (HSE06 by 0.31 eV and PBEsol by 0.29 eV), and by 1.1 at most, and had the right sign in 14 of the 14 of 0.2 eV or more. It missed 4 distances between lines of unlike elements by 0.34 eV on average, or 0.16% (HSE06 by 0.26 eV and PBEsol by 0.53 eV), and by 0.5 at most. That met our own marks. It had no case like this one, with such a species on this sort of substrate, so these values' errors may be larger. A transition metal's own line in a compound is less sure: r²SCAN missed 6 measured shifts of Ti, Cr, Fe and Co between gases by 0.45 eV on average, or 18% (HSE06 by 0.30 eV). The scale of As and Hf is set in a metallic crystal, and carries over to other materials less well. On such scales r²SCAN's binding energies of gases were off from measurements by -0.1 to +0.1 eV for Sn, -1.2 to -0.3 eV for Ti, -1.1 to -0.3 eV for Cr, +0.3 to +0.4 eV for Fe and +0.2 to +0.9 eV for Co (at most 0.3%), and no other element was tested. A distance between such a line and another element's has that error too, and shifts between like compounds should be surer. On the molecules by which we chose the PAW files, r²SCAN's shifts differed on average from those of all-electron PySCF, whose whole core relaxes, by 0.07 eV for As (3%; 3 molecules; 0.03 eV in the final-state part alone), 0.04 eV for Hf (2%; 3 molecules; 0.25 eV in the final-state part alone), 0.03 eV for F (3%; 8 molecules; 0.01 eV in the final-state part alone) and 0.03 eV for O (2%; 8 molecules; 0.05 eV in the final-state part alone). In tests on a few insulators and semiconductors, a line moved by 0.03 eV on average and 0.16 at most with the holes twice as far apart, at the same coverage (21 holes, in PBEsol); by 0.03 eV on average and 0.10 at most with a thicker slab (9 holes, in PBEsol); by 0.01 eV on average and 0.08 at most with a finer k-mesh (15 holes, in PBEsol); by 0.03 eV on average and 0.13 at most with a cutoff of 600 eV and exact projectors (9 holes, in r²SCAN). Between our thin slabs of one compound, the distance of the substrate's own lines from each other varies by up to about 0.4 eV (0.7 in SrTiO₃). No shift of a surface species from a free molecule was checked against measurements, and such a one also has the error of the face's vacuum level. The lines are for this coverage, and include the field of the species in the other cells. In three PBEsol tests outside metals, a quarter of the coverage moved a line by 0.14 to 0.37 eV, or 14 to 27% of the species' change to the vacuum level. A line also depends on its structure: bonds 0.02 Å shorter moved one molecule's Hf 4f by 0.22 eV.", "substrate": {"about": "Its own lines are of a hole on one atom near the clean slab's middle, which is only 7 Å under its outermost atoms, moved by their initial-state shifts to the mean of that element's atoms there.", "binding_energy_eV": {"Hf 4f7/2": {"r²SCAN": 21.88, "HSE06": 21.89, "PBEsol": 21.55}, "O 1s": {"r²SCAN": 535.63, "HSE06": 535.63, "PBEsol": 535.78}}, "standard_deviation_of_those_atoms'_levels_in_r²SCAN_eV": {"Hf": 0.26, "O": 0.31}, "electronic_permittivity_in_the_slab's_middle_in_r²SCAN": 4.3, "change_of_the_vacuum_level_from_the_clean_face's_in_r²SCAN_eV": -0.5}, "lines": [{"line": "As 3d5/2", "atom": "As1", "which_is": "As in AsH3, bonded to 3 H, and to Hf of the surface", "atoms_like_it_with_itself": 1, "bond_lengths_ang": {"H": [1.5, 1.5, 1.5], "surface Hf": [2.92]}, "height_over_the_clean_face's_outermost_heavy_atom_ang": 0.1, "binding_energy_eV": {"r²SCAN": 49.05, "HSE06": 49.11, "PBEsol": 48.94}, "shifts": [{"from": "free AsH3's As bonded to 3 H", "eV": {"r²SCAN": 0.1, "HSE06": 0.16, "PBEsol": 0.04}, "initial-state_part_in_r²SCAN_eV": 1.42, "final-state_part_in_r²SCAN_eV": -1.32}], "in_r²SCAN": {"bader_charge_without_and_with_the_hole_e": [0.71, 0.55], "species'_gain_of_bader_electrons_with_the_hole": 0.15, "correction_for_the_hole's_images_already_included_eV": 2.97}}, {"line": "Hf 4f7/2", "atom": "Hf2", "which_is": "surface Hf bonded to 3 O and 3 F, and to As of the species", "atoms_like_it_with_itself": 1, "bond_lengths_ang": {"O": [1.95, 2.02, 2.03], "F": [2.21, 2.21, 2.26], "species As": [2.92]}, "height_over_the_clean_face's_outermost_heavy_atom_ang": -2.7, "binding_energy_eV": {"r²SCAN": 22.5, "HSE06": 22.52, "PBEsol": 22.13}, "shifts": [{"from": "the substrate's own line", "eV": {"r²SCAN": 0.61, "HSE06": 0.63, "PBEsol": 0.58}, "initial-state_part_in_r²SCAN_eV": 0.52, "final-state_part_in_r²SCAN_eV": 0.09}], "in_r²SCAN": {"bader_charge_without_and_with_the_hole_e": [2.63, 2.75], "correction_for_the_hole's_images_already_included_eV": 2.48}}, {"line": "F 1s", "atom": "F3", "which_is": "surface F bonded to Hf", "atoms_like_it_with_itself": 1, "bond_lengths_ang": {"Hf": [1.96]}, "height_over_the_clean_face's_outermost_heavy_atom_ang": -1.7, "binding_energy_eV": {"r²SCAN": 690.34, "HSE06": 690.3, "PBEsol": 690.31}, "in_r²SCAN": {"bader_charge_without_and_with_the_hole_e": [-0.75, 0.01], "correction_for_the_hole's_images_already_included_eV": 2.58}}], "agreement_of_the_functionals": {"shifts_whose_sign_they_agree_on": 1, "shifts_whose_sign_they_disagree_on": 0, "other_shifts_within_0.1_eV_of_zero_in_one_or_more": 1, "their_mean_span": "0.09 eV, or 25% of the shifts' mean size"}, "clean_face's_top_atoms'_binding_energies_in_r²SCAN_eV": ["F bonded to 2 Hf, 1.6 Å deep: 691.22", "Hf bonded to 5 O and F, 3.2 Å deep: 22.53", "F bonded to Hf, 0.0 Å deep: 690.53", "Hf bonded to 6 O and F, 3.5 Å deep: 22.35", "Hf bonded to 5 F and O, 1.8 Å deep: 23.44", "Hf bonded to 3 O and 4 F, 2.7 Å deep: 22.87", "Hf bonded to 4 O and 2 F, 3.4 Å deep: 22.77"], "structure": {"about": "In Å, with z along the outward normal. The atoms with lines are numbered, and the rest of the species and the slab's nearest atoms follow.", "cell_ang": [[11.045, 0.0, 0.0], [-0.301, 10.819, 0.0], [0.0, 0.0, 24.0]], "atoms": ["As1 0.00 0.00 0.00", "Hf2 -0.66 0.28 -2.83", "F3 1.76 -1.51 -1.83", "H -0.86 0.72 1.00", "H -0.01 -1.35 0.65", "H 1.33 0.46 0.52", "O -1.47 1.39 -4.22", "Hf 2.61 -1.20 -3.56", "O 1.19 0.46 -3.63", "O -0.79 -1.24 -4.17", "F -0.03 2.27 -2.10", "F -1.94 -1.35 -2.11", "F -2.40 1.34 -1.88", "O 2.95 -3.52 -3.85", "O -3.70 -0.18 -3.72", "Hf -3.35 1.95 -3.63", "O 4.63 -1.68 -3.41", "Hf -2.72 -2.08 -3.99", "F -0.99 3.92 -0.15", "O 1.74 -1.75 -5.23", "Hf -0.10 -1.07 -6.09"]}, "run_times": ["the ground state of a slab in VASP, in PBEsol and then r²SCAN and then HSE06, with its answer to a field (101 atoms): 2,135 s on 16 vCPUs (AMD EPYC).", "a core hole of a slab in VASP, in PBEsol and then r²SCAN and then HSE06, 3 runs (101 atoms): 1,130 to 1,774 s each on 16 vCPUs (AMD EPYC, Intel Xeon)."]}